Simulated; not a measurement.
{"formula": "La2O2(SO4)", "space_group": "C2/c", "property": "relaxed structure and ground state", "method": {"name": "SCAN", "program": "VASP 6.6.1", "in_general": "The crystal is relaxed with density functional theory in VASP, a plane-wave PAW code, using SCAN, a meta-GGA functional, with spin. DFT starts from a learned potential's guess (PET-MAD or PET-OMat) where that lies near the starting structure, and from the starting structure too where the guess goes far. A few collinear magnetic orders are tried wherever a moment survives, and the relaxation keeps the starting symmetry unless such an order lowers it. All this is at 0 K, for perfectly ordered crystals, without zero-point energy, spin–orbit coupling, a Hubbard U or long-range dispersion forces. VASP gives the energies, forces and stresses, and our own optimiser moves the atoms and the cell, with the stress corrected for the finite cutoff."}, "values": {"volume_Å3_per_atom": 13.63, "density_g_per_cm3": 5.49, "formation_energy_eV_per_atom": -3.008, "band_gap_eV": 5.37, "least_direct_gap_eV": 5.57, "magnetic_order": "none"}, "structure": {"cell": {"a": 14.371, "b": 4.271, "c": 8.361, "beta": 107.04}, "sites": [["La", "8f", 0.1674, 0.0058, 0.0837], ["S", "4e", 0, 0.4422, 0.25], ["O", "8f", 0.0013, 0.2385, 0.3943], ["O", "8f", 0.0888, 0.3652, 0.7926], ["O", "8f", 0.2471, 0.4857, 0.6233]], "relaxed_in": "SCAN", "starting_structure": "a calculated one from the Materials Project", "before_relaxation": {"space_group": "C2/c", "cell": {"a": 14.371, "b": 4.28, "c": 8.373, "beta": 107.07}, "sites": [["La", "8f", 0.1673, 0.0059, 0.0836], ["S", "4e", 0, 0.442, 0.25], ["O", "8f", 0.0009, 0.2387, 0.3939], ["O", "8f", 0.0887, 0.3661, 0.7932], ["O", "8f", 0.2473, 0.4868, 0.6236]]}}, "notes_on_the_results": {"notes": ["Relaxed La₂O₂(SO₄): space group C2/c, 18 atoms in the primitive cell, 13.63 Å³ per atom, 5.49 g/cm³", "Neighbours: La has 8 O at 2.37 to 2.83 Å [1 more O at 3.39 Å]. S has 4 O (2 at 1.47 and 2 at 1.48 Å). O1 has 1 S at 1.48 Å and 2 La at 2.66 and 2.68 Å. O2 has 1 S at 1.47 Å and 2 La at 2.82 and 2.83 Å. O3 has 4 La (1 at 2.37, 2 at 2.40 and 1 at 2.43 Å). The shortest La–La distance is 3.73 Å.", "Formation energy: −3.008 eV per atom, from double hcp La (space group P6_3/mmc), orthorhombic S₈ (space group Fddd) and O₂ molecules.", "Magnetism: no moments survive from a start with parallel spins.", "Band gap (SCAN): 5.37 eV, indirect, from a point near k = (0.62, 0.29, −0.4) to Γ. The least direct gap is 5.57 eV, at Γ. Here k is in the reciprocal axes of the conventional cell."]}, "run_times": {"this_calculation": ["VASP, SCAN single point (18 atoms, 24 k-points, spin-polarised, light settings): 8.1 min on 4 vCPUs (AMD EPYC).", "VASP, SCAN single point (18 atoms, 108 k-points): 5.6 min on 16 vCPUs (Intel Xeon).", "The learned potential PET-OMat, finite-difference Hessian to precondition DFT's relaxation (18 atoms): 9 s on 4 vCPUs (AMD EPYC).", "VASP, SCAN relaxation (18 atoms, 24 k-points, 5 steps): 7.2 min on 16 vCPUs (Intel Xeon).", "VASP, SCAN single point with band energies (18 atoms, 36 k-points, bands at 134 k-points): 9.1 min on 16 vCPUs (Intel Xeon).", "Together these used 6.4 vCPU-hours."]}}